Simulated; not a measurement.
{"formula": "HfNiSn", "space_group": "F-43m", "property": "relaxed structure and ground state", "method": {"name": "r²SCAN+D3", "program": "dft", "in_general": "The crystal is relaxed with density functional theory in a plane-wave PAW code, using r²SCAN+D3, with spin. That is r²SCAN, a meta-GGA functional, with the D3(BJ) correction for dispersion forces. DFT starts from a learned potential's guess (PET-MAD or PET-OMat) where that lies near the starting structure, and from the starting structure too where the guess goes far. A few collinear magnetic orders are tried wherever a moment survives, and the relaxation keeps the starting symmetry unless such an order lowers it. All this is at 0 K, for perfectly ordered crystals, without zero-point energy, spin–orbit coupling or a Hubbard U. D3 adds an attraction between pairs of atoms, whose strength goes by their elements and their numbers of neighbours. It is used with Becke–Johnson damping and without its three-body term. D4 has one, but its pair terms differ too, since they depend on charges and have other fitted numbers. In the binding between layers, chains or molecules, that difference outweighed the triples in about half of 38 crystals that we compared. For some elements the pairs' strength can change abruptly with the number of neighbours, which put steps of up to 75 meV per atom in the energies of their measured crystals as we scaled the cells. Such steps turned up with Cr, Mn, Fe, Co, Ni, Ge, Mo, Tc, Ru, Pd, In, Sn, W, Re, Tl and Pb, though seldom with some of them."}, "notes": ["The dispersion term of r²SCAN+D3 can change abruptly with an atom's number of neighbours. As we scaled measured crystals' cells, this put steps of up to 15 meV per atom in the energies of some with Ni, and of up to 6 meV per atom in the energies of some with Sn. We didn't check this crystal or its elements' references for such a step. One could make its cell and energy wrong."], "values": {"volume_Å3_per_atom": 18.46, "density_g_per_cm3": 10.67, "formation_energy_eV_per_atom": -0.7, "band_gap_eV": 0.51, "least_direct_gap_eV": 1.4, "magnetic_order": "none"}, "structure": {"cell": {"a": 6.05}, "sites": [["Hf", "4a", 0, 0, 0], ["Ni", "4c", 0.25, 0.25, 0.25], ["Sn", "4b", 0.5, 0.5, 0.5]], "relaxed_in": "r²SCAN+D3", "starting_structure": "a calculated one from the Materials Project", "before_relaxation": {"space_group": "F-43m", "cell": {"a": 6.069}, "sites": [["Hf", "4a", 0, 0, 0], ["Ni", "4c", 0.25, 0.25, 0.25], ["Sn", "4b", 0.5, 0.5, 0.5]]}}, "notes_on_the_results": {"notes": ["Relaxed HfNiSn: space group F-43m, 3 atoms in the primitive cell, 18.46 Å³ per atom, 10.67 g/cm³", "Neighbours: Hf has 4 Ni at 2.62 Å and 6 Sn at 3.03 Å. Ni has 4 Sn at 2.62 Å and 4 Hf at 2.62 Å. Sn has 4 Ni at 2.62 Å and 6 Hf at 3.03 Å.", "Formation energy: −0.700 eV per atom, from hcp Hf (space group P6_3/mmc), ferromagnetic fcc Ni (space group Fm-3m) and grey Sn (space group Fd-3m).", "Magnetism: no moments survive from a start with parallel spins.", "Band gap (r²SCAN+D3): 0.51 eV, indirect, from Γ to X. The least direct gap is 1.40 eV, at X."]}, "run_times": {"this_calculation": ["r²SCAN+D3 single point, 3 runs (3 atoms): from 3 s (864 k-points) to 5 s (9×9×9 k-mesh) on 4 vCPUs, summing to 13 s.", "r²SCAN+D3 relaxation (3 atoms, 7×7×7 k-mesh, 6 steps): 8 s on 4 vCPUs (AMD EPYC).", "r²SCAN+D3 single point with band energies, 2 runs (3 atoms, 432 k-points): 2 s (bands at 6 k-points) and 6 s (bands at 84 k-points) on 4 vCPUs (AMD EPYC).", "s-dftd3, D3 dispersion energies at several volumes (3 atoms): 1 s on 4 vCPUs (AMD EPYC).", "Together these used 2.0 vCPU-minutes."]}}